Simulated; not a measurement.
{"formula": "Li14P2O3N6", "space_group": "P-3", "property": "band gap under pressure", "method": {"name": "r²SCAN, from cells of slightly less and more volume with the shape and atoms relaxed, at 0 K", "program": "dft", "known_error": "In our tests of r²SCAN on nine mostly stiff crystals without moments, the gap's dE/d ln V was on average 1.0 eV from the measured one and its dE/dP 7 meV per GPa, though a soft crystal's error per GPa can be many times that."}, "notes": ["The remaining notes are on the crystal's structure and ground state.", "The gap in r²SCAN is typically 20 to 30% too narrow, by our tests."], "structure": {"cell": {"a": 5.633, "c": 7.966}, "sites": [["Li", "2c", 0, 0, 0.2503], ["Li", "6g", 0.0452, 0.3526, 0.0893], ["Li", "6g", 0.0809, 0.7035, 0.4087], ["P", "2d", "1/3", "2/3", 0.7274], ["O", "1a", 0, 0, 0], ["O", "2d", "1/3", "2/3", 0.9472], ["N", "6g", 0.0698, 0.694, 0.6748]], "relaxed_in": "r²SCAN", "starting_structure": "a calculated one from the Materials Project"}, "values": {"gap_slope_with_pressure_meV_per_GPa": 82.6, "gap_slope_with_log_volume_eV": -7.34, "least_direct_gap_slope_with_log_volume_eV": -1.55, "hydrostatic_bulk_modulus_GPa": 88.9}, "ground_state": {"method": "r²SCAN", "program": "dft", "energy_above_hull_meV_per_atom": 0, "band_gap_eV": 4.4, "magnetic_order": "none"}, "notes_on_the_results": {"notes": ["With 2% less and more volume (steps of 0.02 in ln V), and the shape and atoms relaxed, the pressure changes by +1.86 and −1.69 GPa, which is a bulk modulus of 88.9 GPa. Each 1% of volume changes a by 0.32% and c by 0.36%.", "The r²SCAN gap changes by +148 meV when squeezed and by −145 meV when stretched, so dE/d ln V is −7.34 eV and dE/dP is 82.6 meV per GPa.", "The least direct gap changes by +31 meV when squeezed and by −31 meV when stretched, so its dE/d ln V is −1.55 eV and its dE/dP is 17.5 meV per GPa."]}, "run_times": {"this_property": ["r²SCAN relaxation in a fixed cell, 5 runs (25 atoms, 192 k-points): from 7 s (2 steps) to 17 s (6 steps) on 16 vCPUs (AMD EPYC), summing to 56 s.", "r²SCAN single point with band energies, 3 runs (25 atoms, 48 k-points, bands at 39 k-points): 6 to 7 s each on 16 vCPUs (AMD EPYC), summing to 20 s.", "Together these used 20 vCPU-minutes."]}}